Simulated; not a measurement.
{"formula": "SrCuMnSe3", "space_group": "P2_1/m", "property": "phonon spectrum", "method": {"name": "harmonic phonons by finite displacements in r²SCAN", "program": "Our DFT code for the forces and phonopy 4.13 for the interpolation, with our own scripts for the force constants and sums", "known_error": "In our tests of r²SCAN, 11 of 136 crystals with a measured structure had an imaginary mode, and in 7 crystals whose lowest mode was at 20i to 73i cm⁻¹, VASP's lay within 9 cm⁻¹ of it."}, "notes": ["The force constants are from frozen waves at 8 distinct wavevectors, on a superlattice that is at least 7 Å across.", "The electrons are smeared by 0.15 eV, which weakens any anomaly that comes from the Fermi surface.", "The zone's boundary is listed only where a wave doubles the cell.", "The k-points can move a metal's low modes far: in our tests a denser mesh raised one by half in one metal, and made a large imaginary one real in another.", "The dispersion's lines are in the reciprocal axes of the conventional cell, and run from Γ up to the wave that doubles the primitive cell. A point with * is interpolated, which is least sure for the lowest branches, and can make a real mode imaginary. On a superlattice under 10 Å across, a low mode with * can be off by half or more, as one was in our test of HfVGe.", "A negative frequency is an imaginary one.", "Wavevectors q are in the reciprocal axes of the conventional cell.", "The remaining notes are on the crystal's structure and ground state.", "Without a U, r²SCAN can turn an insulating sulfide or selenide with moments into a metal, as r²SCAN did GaV₄S₈ in our tests, though most such metals had no gap in HSE06 either.", "r²SCAN can give a metal moments that are too large, or that the real one lacks, and can choose the wrong order."], "caution": "Some of these results are doubtful; see the notes after them.", "values": {"has_imaginary_modes": true, "most_imaginary_frequency_cm-1": -46, "most_imaginary_at": "q = (1/2, 0, 0)", "highest_frequency_cm-1": 226, "optical_frequencies_at_gamma_cm-1": [40, 57, 59, 62, 65, 73, 74, 85, 91, 101, 103, 107, 108, 113, 118, 118, 126, 128, 140, 145, 147, 147, 152, 152, 165, 168, 169, 171, 176, 189, 192, 218, 220], "frequencies_at_zone_boundary_cm-1": {"q = (1/2, 0, 0)": [-46, 32, 33, 43, 45, 55, 69, 69, 78, 89, 90, 93, 94, 96, 109, 115, 116, 117, 118, 118, 122, 136, 138, 141, 142, 145, 153, 166, 170, 171, 175, 183, 186, 196, 217, 219], "q = (1/2, 0, 1/2)": [-39, 23, 28, 49, 56, 62, 73, 74, 78, 80, 81, 92, 98, 102, 107, 108, 112, 115, 115, 117, 124, 135, 137, 141, 142, 145, 152, 162, 167, 170, 175, 177, 186, 195, 224, 226], "q = (0, 0, 1/2)": [30, 34, 36, 39, 58, 61, 64, 68, 72, 77, 83, 89, 91, 92, 105, 110, 112, 116, 117, 121, 132, 134, 141, 145, 146, 147, 152, 164, 168, 171, 173, 176, 186, 193, 223, 224], "q = (1/2, 1/2, 0)": [54, 54, 72, 72, 77, 77, 80, 80, 88, 88, 93, 93, 95, 95, 111, 111, 122, 122, 134, 134, 136, 136, 141, 141, 152, 152, 166, 166, 170, 170, 182, 182, 192, 192, 215, 215], "q = (1/2, 1/2, 1/2)": [59, 59, 68, 68, 77, 77, 82, 82, 86, 86, 91, 91, 102, 102, 105, 105, 115, 115, 128, 128, 136, 136, 140, 140, 152, 152, 169, 169, 170, 170, 182, 182, 191, 191, 218, 218], "q = (0, 1/2, 0)": [62, 62, 67, 67, 75, 75, 78, 78, 83, 83, 93, 93, 103, 103, 104, 104, 112, 112, 126, 126, 132, 132, 151, 151, 159, 159, 170, 170, 174, 174, 182, 182, 191, 191, 216, 216], "q = (0, 1/2, 1/2)": [64, 64, 66, 66, 72, 72, 80, 80, 89, 89, 94, 94, 99, 99, 106, 106, 110, 110, 122, 122, 132, 132, 150, 150, 159, 159, 167, 167, 172, 172, 183, 183, 192, 192, 220, 220]}, "dispersion_cm-1": {"(ζ, 0, 0)": {"ζ = 0": [0, 0, 0, 40, 57, 59, 62, 65, 73, 74, 85, 91, 101, 103, 107, 108, 113, 118, 118, 126, 128, 140, 145, 147, 147, 152, 152, 165, 168, 169, 171, 176, 189, 192, 218, 220], "ζ = 1/4*": [-32, 22, 30, 43, 44, 56, 65, 67, 71, 86, 86, 92, 98, 102, 109, 111, 114, 116, 118, 124, 126, 138, 141, 144, 145, 146, 153, 165, 167, 171, 176, 180, 187, 194, 218, 220], "ζ = 1/2": [-46, 32, 33, 43, 45, 55, 69, 69, 78, 89, 90, 93, 94, 96, 109, 115, 116, 117, 118, 118, 122, 136, 138, 141, 142, 145, 153, 166, 170, 171, 175, 183, 186, 196, 217, 219]}, "(0, ζ, 0)": {"ζ = 0": [0, 0, 0, 40, 57, 59, 62, 65, 73, 74, 85, 91, 101, 103, 107, 108, 113, 118, 118, 126, 128, 140, 145, 147, 147, 152, 152, 165, 168, 169, 171, 176, 189, 192, 218, 220], "ζ = 1/4*": [34, 41, 52, 58, 67, 74, 77, 79, 84, 90, 99, 99, 101, 101, 103, 108, 113, 114, 123, 127, 132, 134, 147, 148, 151, 151, 161, 163, 163, 169, 175, 183, 187, 192, 216, 217], "ζ = 1/2": [62, 62, 67, 67, 75, 75, 78, 78, 83, 83, 93, 93, 103, 103, 104, 104, 112, 112, 126, 126, 132, 132, 151, 151, 159, 159, 170, 170, 174, 174, 182, 182, 191, 191, 216, 216]}, "(0, 0, ζ)": {"ζ = 0": [0, 0, 0, 40, 57, 59, 62, 65, 73, 74, 85, 91, 101, 103, 107, 108, 113, 118, 118, 126, 128, 140, 145, 147, 147, 152, 152, 165, 168, 169, 171, 176, 189, 192, 218, 220], "ζ = 1/4*": [18, 20, 38, 40, 52, 59, 62, 67, 75, 75, 83, 90, 95, 99, 108, 109, 112, 116, 118, 123, 128, 138, 144, 146, 147, 150, 152, 163, 166, 170, 174, 176, 187, 192, 221, 222], "ζ = 1/2": [30, 34, 36, 39, 58, 61, 64, 68, 72, 77, 83, 89, 91, 92, 105, 110, 112, 116, 117, 121, 132, 134, 141, 145, 146, 147, 152, 164, 168, 171, 173, 176, 186, 193, 223, 224]}}, "density_of_states": {"bin_width_cm-1": 20, "percent_of_modes": [0, 2, 7, 12, 13, 16, 11, 12, 12, 8, 4, 2], "percent_imaginary": 0.4}, "mean_frequency_cm-1": null, "zero_point_energy_meV_per_atom": null, "vibrational_entropy_J_per_K_mol_atoms": null, "isochoric_heat_capacity_J_per_K_mol_atoms": null}, "structure": {"cell": {"a": 8.114, "b": 3.979, "c": 8.784, "beta": 106.17}, "sites": [["Sr", "2e", 0.1993, 0.25, 0.243], ["Cu", "2e", 0.0773, 0.25, 0.5842], ["Mn", "2e", 0.6746, 0.25, 0.1519], ["Se", "2e", 0.1091, 0.25, 0.8681], ["Se", "2e", 0.551, 0.25, 0.8512], ["Se", "2e", 0.7608, 0.25, 0.4588]], "relaxed_in": "r²SCAN", "starting_structure": "a calculated one from the Alexandria database"}, "ground_state": {"method": "r²SCAN", "program": "our DFT code", "energy_above_hull_meV_per_atom": 64, "magnetic_order": "ferromagnetic"}, "notes_on_the_results": {"notes": ["The imaginary modes weren't calculated again with more k-points, although too few can make one where the bands are steep.", "There are imaginary modes at 2 of the 8 wavevectors that were calculated. The lowest calculated mode is 46i cm⁻¹ at q = (1/2, 0, 0). It has 77% of its kinetic energy on Se and 18% on Sr, and moves the atoms mostly along b. Se moves furthest. So in r²SCAN the crystal would distort at 0 K, but that functional can invent such a mode in a magnetic metal. In our test it gave a stable ferromagnet (hcp Co) a mode of about 250i cm⁻¹ in two codes, where PBEsol has a real one at 266 cm⁻¹.", "The sums over the modes don't count as values, since they need every mode to be real. With every imaginary mode, which is 0.4% of all, taken as a real one of the same size, the sums over the zone give a mean frequency of 123 cm⁻¹, a zero-point energy of 22.8 meV per atom, and at 298 K an entropy of 40.7 and a heat capacity of 24.1 J/(K·mol of atoms). The lowest gap in the spectrum runs from 196 to 215 cm⁻¹.", "The forces are those of its calculated ferromagnetic order at 0 K."]}, "run_times": {"this_property": ["Our DFT code, r²SCAN single point, 97 runs (spin-polarised): from 48 s (12 atoms, 288 k-points) to 6.7 min (24 atoms, 144 k-points) on 16 vCPUs, summing to 6.2 h.", "phonopy, phonon spectrum and thermal properties from given force constants (12 atoms): 2 s on 4 vCPUs (Intel Xeon).", "phonopy, phonon density of states from given force constants (12 atoms): 2 s on 4 vCPUs (Intel Xeon).", "phonopy, phonon dispersion from given force constants (12 atoms): 2 s on 4 vCPUs (Intel Xeon).", "Together these used 100 vCPU-hours."]}}